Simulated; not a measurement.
{"material": "amorphous La₂Si₂O₇", "defect": "Re in place of Si", "method": "These results are calculated by density functional theory, in the hybrid HSE06 unless a key names another functional. The film is modelled by 6 periodic cells, with no surface, which were chosen from 8 for a low energy, a wide gap and few dangling bonds. First the learned potential PET-MAD-S 1.6 quenched them from the melt at about 70 K/ps, with springs to keep hot anions from pairing. r²SCAN then aged each by keeping whichever of over 100 local disturbances lowered it, and r²SCAN+rVV10 relaxed it to zero stress. Plain r²SCAN then relaxed its atoms once more. Each site is a random Si atom of a cell. The film only relaxes about the defect, and isn't melted or annealed with it, so an impurity that was there during growth may be bonded otherwise. Our plane-wave PAW DFT code relaxed each charge at fixed volume and spin, first in r²SCAN (500 eV) from distorted starts and from the neighbouring charges' structures, and then in HSE06 (450 eV) from the best of those, at Γ. Spin–orbit coupling and zero-point motion are left out. Charged cells have Kumagai and Oba's correction, and vertical levels that of Gake et al., both in our own code, with the film's dielectric constants from perturbation theory in r²SCAN, at Γ in one to three of its cells.", "known_error": "In our tests, mostly on vacancies, H and main-group guests in oxides and nitrides, a site's thermodynamic level in HSE06 moved by 0.05 eV in VASP at the same structures (root mean square), by 0.2 in a cell four times as large, and by 0.2 with 60% more starts, which moved a mean of six sites by 0.1. Most hardly moved, and a few by 1 eV or more. Those starts moved HSE06's vertical levels by 0.4 eV, and formation energies in both HSE06 and r²SCAN by 0.2, apart from two sites in Si₃N₄. Where we compared them, HSE06's gaps of such cells lay from about 1.5 eV under measured ones (SiO₂ and AlN) to about 1 over (Nb₂O₅), so whether a level near an edge is in a real film's gap isn't settled.", "check_against_measurements": "In HSE06, eleven vertical levels in amorphous oxides were 0.9 eV from measured absorption, photoemission and detrapping energies (root mean square), which misses our bar of 0.6, though an absorption also has the attraction that these leave out. The error in a change was 1.2 eV, against 2.1 for predicting none. HSE06's thermodynamic levels in two silicate glasses failed against redox potentials in melts: under 80% of pairs were in order, and changes were worse than predicting none. A melt compensates each charge and these cells don't, and the errors follow the defect's charge, by about 1 eV for each unit.", "definitions": "A level is the Fermi level at which two relaxed charges are equal in energy, whatever barrier lies between them. A vertical level keeps the atoms of its first charge, and has no attraction between electron and hole. Each method's edges are its own highest filled and lowest empty levels of the same cell with nothing added. They can be tail states, and they and the film's own traps can lie on the miscoordinated atoms that a fast quench leaves. U is the level at which a charge gains an electron less that at which it loses one. It is given only at sites where every carrier is on or beside the defect, and the spin on the Re changes in both steps with no bond between anions made or broken, so its mean needn't be the difference of the mean levels. A carrier counts as spread if under about half of it lies in a sphere of 15 atoms' volume. So small a cell can't hold a shallow, hydrogen-like state. A state with no unpaired electron is spin-restricted. Each method has its own state of each charge, which is the lowest that it found, except that one with a spread carrier has to be 0.7 eV lower to count, and one with a carrier trapped elsewhere 0.5 eV. Charges that weren't tried can be lower, as the film itself can trap further carriers. A bond is any contact within 0.45 Å of the covalent radii's sum that no third atom bridges at over 80°. Formation energies have the Fermi level at the method's own valence edge, and exchange atoms with hcp Re and Si. They leave out what the glass itself gained, where undoing the defect shows a gain. If the Re held all the change, its formal valence would be the charge plus 4.", "charges_tried": ["+3", "+2", "+1", "0", "−1"], "sites": 6, "levels": [{"charges": "+3/+2", "above_valence_edge_in_hse06_ev": {"mean": 1.56, "standard_deviation": 0.38, "sites": 6}, "below_conduction_edge_in_hse06_ev": {"mean": 4.28, "standard_deviation": 0.41, "sites": 6}, "above_valence_edge_by_site_in_hse06_ev": [1.46, 1.44, 1.89, 2.14, 1.16, 1.24], "above_valence_edge_in_r2scan_ev": {"mean": 1.01, "standard_deviation": 0.34, "sites": 6}}, {"charges": "+2/+1", "above_valence_edge_in_hse06_ev": {"mean": 2.54, "standard_deviation": 0.41, "sites": 6}, "below_conduction_edge_in_hse06_ev": {"mean": 3.29, "standard_deviation": 0.34, "sites": 6}, "above_valence_edge_by_site_in_hse06_ev": [2.71, 2.6, 3.0, 2.85, 2.09, 1.99], "above_valence_edge_in_r2scan_ev": {"mean": 1.91, "standard_deviation": 0.38, "sites": 6}}, {"charges": "+1/0", "above_valence_edge_in_hse06_ev": {"mean": 3.15, "standard_deviation": 0.47, "sites": 6}, "below_conduction_edge_in_hse06_ev": {"mean": 2.69, "standard_deviation": 0.47, "sites": 6}, "above_valence_edge_by_site_in_hse06_ev": [3.76, 2.62, 2.97, 3.68, 3.08, 2.77], "above_valence_edge_in_r2scan_ev": {"mean": 2.46, "standard_deviation": 0.46, "sites": 6}}, {"charges": "0/−1", "above_valence_edge_in_hse06_ev": {"mean": 3.92, "standard_deviation": 0.51, "sites": 6}, "below_conduction_edge_in_hse06_ev": {"mean": 1.92, "standard_deviation": 0.51, "sites": 6}, "above_valence_edge_by_site_in_hse06_ev": [3.86, 3.39, 4.75, 4.28, 3.52, 3.71], "above_valence_edge_in_r2scan_ev": {"mean": 3.16, "standard_deviation": 0.46, "sites": 6}}, {"charges": "+2/0", "above_valence_edge_in_hse06_ev": {"mean": 2.84, "standard_deviation": 0.37, "sites": 6}, "below_conduction_edge_in_hse06_ev": {"mean": 2.99, "standard_deviation": 0.33, "sites": 6}, "above_valence_edge_by_site_in_hse06_ev": [3.24, 2.61, 2.99, 3.26, 2.59, 2.38], "above_valence_edge_in_r2scan_ev": {"mean": 2.18, "standard_deviation": 0.36, "sites": 6}}], "vertical_levels": [{"from_charge": "+3", "to_charge": "+2", "above_valence_edge_in_hse06_ev": {"mean": 2.81, "standard_deviation": 0.37, "sites": 6}, "below_conduction_edge_in_hse06_ev": {"mean": 3.02, "standard_deviation": 0.41, "sites": 6}, "above_valence_edge_by_site_in_hse06_ev": [2.66, 2.8, 2.99, 3.43, 2.32, 2.68]}, {"from_charge": "+2", "to_charge": "+3", "above_valence_edge_in_hse06_ev": {"mean": 0.27, "standard_deviation": 0.43, "sites": 6}, "below_conduction_edge_in_hse06_ev": {"mean": 5.56, "standard_deviation": 0.43, "sites": 6}, "above_valence_edge_by_site_in_hse06_ev": [0.29, 0.07, 0.81, 0.77, -0.08, -0.21], "notes_on_hse06": ["At 2 of the 6 sites it lies within the valence band."]}, {"from_charge": "+2", "to_charge": "+1", "above_valence_edge_in_hse06_ev": {"mean": 3.89, "standard_deviation": 0.4, "sites": 6}, "below_conduction_edge_in_hse06_ev": {"mean": 1.94, "standard_deviation": 0.3, "sites": 6}, "above_valence_edge_by_site_in_hse06_ev": [4.08, 4.03, 4.33, 4.12, 3.28, 3.51]}, {"from_charge": "+1", "to_charge": "+2", "above_valence_edge_in_hse06_ev": {"mean": 0.88, "standard_deviation": 0.64, "sites": 6}, "below_conduction_edge_in_hse06_ev": {"mean": 4.96, "standard_deviation": 0.65, "sites": 6}, "above_valence_edge_by_site_in_hse06_ev": [1.34, -0.23, 1.19, 1.52, 0.85, 0.59], "notes_on_hse06": ["At 1 of the 6 sites it lies within the valence band."]}, {"from_charge": "+1", "to_charge": "0", "above_valence_edge_in_hse06_ev": {"mean": 4.68, "standard_deviation": 0.65, "sites": 6}, "below_conduction_edge_in_hse06_ev": {"mean": 1.15, "standard_deviation": 0.66, "sites": 6}, "above_valence_edge_by_site_in_hse06_ev": [5.4, 3.94, 4.3, 5.49, 4.74, 4.2]}, {"from_charge": "0", "to_charge": "+1", "above_valence_edge_in_hse06_ev": {"mean": 1.58, "standard_deviation": 0.42, "sites": 6}, "below_conduction_edge_in_hse06_ev": {"mean": 4.26, "standard_deviation": 0.43, "sites": 6}, "above_valence_edge_by_site_in_hse06_ev": [1.86, 1.29, 1.7, 2.15, 1.5, 0.97]}, {"from_charge": "0", "to_charge": "−1", "above_valence_edge_in_hse06_ev": {"mean": 5.27, "standard_deviation": 0.45, "sites": 6}, "below_conduction_edge_in_hse06_ev": {"mean": 0.56, "standard_deviation": 0.44, "sites": 6}, "above_valence_edge_by_site_in_hse06_ev": [5.3, 4.85, 6.0, 5.58, 4.97, 4.94], "notes_on_hse06": ["At 1 of the 6 sites it lies within the conduction band."]}, {"from_charge": "−1", "to_charge": "0", "above_valence_edge_in_hse06_ev": {"mean": 2.57, "standard_deviation": 0.55, "sites": 6}, "below_conduction_edge_in_hse06_ev": {"mean": 3.27, "standard_deviation": 0.55, "sites": 6}, "above_valence_edge_by_site_in_hse06_ev": [2.47, 1.98, 3.4, 3.06, 2.11, 2.39]}], "u_by_charge_in_hse06_ev": {"+2": {"mean": 0.99, "standard_deviation": 0.22, "sites": 6}, "+1": {"mean": 0.6, "standard_deviation": 0.48, "sites": 6}, "0": {"mean": 0.77, "standard_deviation": 0.57, "sites": 6}}, "states_in_hse06": [{"charge": "+3", "sites_where_it_is_the_lowest_of_the_charges_tried_somewhere_in_the_gap": 6, "sites_by_unpaired_electrons": {"0": 6}, "bonds_of_the_added_Re": {"O": {"mean_number": 5.3, "mean_length_angstrom": 1.84}}, "formation_energy_in_r2scan_ev": {"mean": 0.65, "standard_deviation": 0.85, "sites": 6}}, {"charge": "+2", "sites_by_where_its_carriers_lie": {"on or beside the defect": 6}, "sites_where_it_is_the_lowest_of_the_charges_tried_somewhere_in_the_gap": 6, "sites_by_unpaired_electrons": {"1": 6}, "sites_by_element_with_most_spin": {"Re": 6}, "spin_on_the_added_Re_where_the_state_has_unpaired_electrons": {"mean": 0.67, "standard_deviation": 0.02, "sites": 6}, "bonds_of_the_added_Re": {"O": {"mean_number": 5.2, "mean_length_angstrom": 1.87}}, "formation_energy_in_r2scan_ev": {"mean": 1.66, "standard_deviation": 0.53, "sites": 6}}, {"charge": "+1", "sites_by_where_its_carriers_lie": {"on or beside the defect": 6}, "sites_where_it_is_the_lowest_of_the_charges_tried_somewhere_in_the_gap": 5, "sites_by_unpaired_electrons": {"2": 5, "0": 1}, "sites_by_element_with_most_spin": {"Re": 5}, "spin_on_the_added_Re_where_the_state_has_unpaired_electrons": {"mean": 1.38, "standard_deviation": 0.02, "sites": 5}, "bonds_of_the_added_Re": {"O": {"mean_number": 5.0, "mean_length_angstrom": 1.92}, "La": {"mean_number": 0.2, "mean_length_angstrom": 3.8}}, "formation_energy_in_r2scan_ev": {"mean": 3.57, "standard_deviation": 0.19, "sites": 6}}, {"charge": "0", "sites_by_where_its_carriers_lie": {"on or beside the defect": 6}, "sites_where_it_is_the_lowest_of_the_charges_tried_somewhere_in_the_gap": 6, "sites_by_unpaired_electrons": {"1": 4, "3": 2}, "sites_by_element_with_most_spin": {"Re": 6}, "spin_on_the_added_Re_where_the_state_has_unpaired_electrons": {"mean": 1.21, "standard_deviation": 0.73, "sites": 6}, "bonds_of_the_added_Re": {"O": {"mean_number": 4.7, "mean_length_angstrom": 1.95}}, "formation_energy_in_r2scan_ev": {"mean": 6.03, "standard_deviation": 0.52, "sites": 6}}, {"charge": "−1", "sites_by_where_its_carriers_lie": {"on or beside the defect": 6}, "sites_where_it_is_the_lowest_of_the_charges_tried_somewhere_in_the_gap": 6, "sites_by_unpaired_electrons": {"2": 6}, "sites_by_element_with_most_spin": {"Re": 6}, "spin_on_the_added_Re_where_the_state_has_unpaired_electrons": {"mean": 1.49, "standard_deviation": 0.05, "sites": 6}, "bonds_of_the_added_Re": {"O": {"mean_number": 4.7, "mean_length_angstrom": 2.01}}, "formation_energy_in_r2scan_ev": {"mean": 9.18, "standard_deviation": 0.71, "sites": 6}}], "film": {"cells": 6, "atoms_in_a_cell": {"La": 20, "O": 70, "Si": 20}, "atoms_of_all_its_cells_by_number_of_bonds_in_r2scan": {"La": {"6": 12, "7": 42, "8": 59, "9": 7}, "O": {"2": 26, "3": 247, "4": 147}, "Si": {"4": 120}}, "density_in_r2scan_rvv10_g_per_cm3": 4.7, "static_dielectric_constant_in_r2scan": 13.55, "electronic_dielectric_constant_in_r2scan": 3.26, "gap_in_hse06_ev": 5.83, "gap_in_r2scan_ev": 4.61, "cells_found_to_trap_one_hole_stably_with_nothing_added_in_hse06": "6 of 6", "level_of_that_hole_above_valence_edge_in_hse06_ev": {"mean": 1.02, "standard_deviation": 0.19, "sites": 6}, "cells_found_to_trap_one_electron_stably_with_nothing_added_in_hse06": "6 of 6", "level_of_that_electron_above_valence_edge_in_hse06_ev": {"mean": 5.15, "standard_deviation": 0.28, "sites": 6}}, "run_times": ["a batch of r²SCAN relaxations in our DFT code, 189 runs (110 atoms): 13 to 877 s each on 16 vCPUs (AMD EPYC, Intel Xeon).", "a batch of HSE06 relaxations in our DFT code, 48 runs (110 atoms): 52 to 726 s each on 16 vCPUs (AMD EPYC).", "a batch of HSE06 single points in our DFT code, 6 runs (110 atoms): 656 to 877 s each on 16 vCPUs (AMD EPYC)."]}